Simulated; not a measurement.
{"formula": "Y2Cu(SO4)2(TeO3)2", "space_group": "P-1", "property": "surface energy and band edges", "of": {"face": "(0 1 1)", "termination": "half a plane of O, with half a plane of S2O2 at 1.17 Å, O at 1.52 Å, half a plane of O at 2.39 Å and Y at 3.02 Å beneath it as cut"}, "method": {"name": "r²SCAN on a slab, with HSE06 for the band edges that are marked so", "program": "dft", "known_error": "Magnets with a gap are untested, and on ten faces of other crystals ionisation energies were on average 0.8 eV too low in r²SCAN and 0.4 eV off in HSE06, and up to 1.7 and 1.1 too low."}, "notes": ["The slab was started in the crystal's magnetic order, and no other was tried at the face.", "The moments are sizes, for each element's outermost atoms, however deep those lie. Each is within a sphere whose radius is about 0.4 of its atom's shortest bond, so a change in that bond at the face changes the value by that alone.", "The cut isn't flat, but goes round some atoms.", "The cut breaks 4.8 Cu–O (2.31 Å) and 4.8 Y–O (2.42 Å) bonds per nm², for the two new faces together.", "The slab's atoms weren't shaken in DFT, so any distortion that orders the orbitals at the face may have been missed. In our tests with a U on six faces whose ions have a choice of orbitals, shaking lowered two surface energies, by 12 and 23%.", "The slab is bare and stoichiometric. A learned potential (PET-OMat) chose its cut and starting positions, from which r²SCAN relaxed it, with its middle held. A reconstruction may have been missed.", "The values leave out spin–orbit coupling.", "The remaining notes are on the crystal's structure and ground state.", "r²SCAN can choose the wrong magnetic order, or give one to a crystal that really has none."], "caution": "The crystal's structure or ground state is in some doubt; see the notes after the results.", "structure": {"cell": {"a": 5.162, "b": 7.847, "c": 8.132, "alpha": 62.34, "beta": 74.11, "gamma": 85.26}, "sites": [["Y", "2i", 0.0673, 0.2505, 0.5206], ["Cu", "1a", 0, 0, 0], ["Te", "2i", 0.4925, 0.7279, 0.1528], ["S", "2i", 0.2568, 0.7461, 0.7507], ["O", "2i", 0.1477, 0.5842, 0.7391], ["O", "2i", 0.1415, 0.7436, 0.937], ["O", "2i", 0.1773, 0.9212, 0.5935], ["O", "2i", 0.2528, 0.928, 0.1562], ["O", "2i", 0.2542, 0.56, 0.3885], ["O", "2i", 0.2705, 0.1864, 0.7568], ["O", "2i", 0.4473, 0.2606, 0.2861]], "relaxed_in": "r²SCAN", "starting_structure": "a measured one from the Crystallography Open Database", "slab": {"atoms": 126, "thickness_A": 20.1, "surface_cell": {"a": 8.27, "b": 10.32, "gamma": 79.0}}}, "values": {"surface_energy_J_per_m2": 0.48, "ionisation_energy_eV": 8.64, "electron_affinity_eV": 6.95, "ionisation_energy_hse06_eV": 10.2, "electron_affinity_hse06_eV": 5.85, "gap_at_face_eV": 1.69, "tensile_surface_stress_averaged_over_directions_N_per_m": 0.5, "outer_atoms_move_out_from_slab_middle_A": {"O": -0.09}, "moment_within_spheres_of_topmost_atoms_μB": {"Cu": 0.67}, "their_moment_within_spheres_in_the_crystal_μB": {"Cu": 0.69}}, "ground_state": {"method": "r²SCAN", "program": "dft", "energy_above_hull_meV_per_atom": 0, "magnetic_order": "antiferromagnetic"}, "notes_on_the_results": {"notes": ["The remaining notes are on the crystal's structure and ground state.", "Without a U, the gap in r²SCAN of a compound with moments on an open d shell can be several times too narrow."]}, "run_times": {"this_property": ["The learned potential PET-OMat, first guess at the structure, which DFT may not use (42 atoms): 17 s on 4 vCPUs (AMD EPYC).", "The learned potential PET-OMat, screening and relaxations of candidate slabs, 4 runs: from 2.9 min (at most 96 atoms, 1 face) to 21 min (at most 200 atoms, 9 faces) on 16 vCPUs, summing to 33 min.", "r²SCAN relaxation in a fixed cell, 8 runs (spin-polarised, cell with vacuum): from 87 s (84 atoms, 6 k-points, 8 steps) to 6.2 min (126 atoms, 9 k-points, 7 steps) on 16 vCPUs (AMD EPYC), summing to 26 min.", "r²SCAN single point, 16 runs (spin-polarised): from 21 s (42 atoms, 24 k-points) to 4.9 min (126 atoms, 12 k-points, cell with vacuum) on 16 vCPUs (AMD EPYC), summing to 22 min.", "r²SCAN single point with band energies, 5 runs (spin-polarised): from 22 s (42 atoms, 18 k-points, bands at 1 k-point) to 8.5 min (126 atoms, 12 k-points, bands at 17 k-points, cell with vacuum) on 16 vCPUs (AMD EPYC), summing to 21 min.", "HSE06 single point with band energies (42 atoms, 18 k-points, bands at 2 k-points, spin-polarised): 1.8 min on 32 vCPUs (AMD EPYC).", "HSE06 single point, 4 runs (84 atoms, spin-polarised, cell with vacuum): from 90 min to 2.0 h (both of those: 4 k-points) on 32 vCPUs (AMD EPYC), summing to 6.9 h.", "Together these used 250 vCPU-hours.", "These runs were for 4 cuts of its faces together."]}}